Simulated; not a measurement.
{"formula": "SrCuTeO5", "space_group": "C2/c", "property": "orbital make-up of the electronic states", "method": {"name": "r²SCAN+U (U = 3 eV on Cu), with Löwdin's projections of the states", "program": "our DFT code", "known_error": "In our tests on eleven compounds of Cr to Ni, VASP's U, which acts on other orbitals than our DFT code's, gave the d states 1 to 9 points more of the valence edge, in one made the lowest empty state another band's, and moved the d states' centre up by up to 0.4 eV and the anion's p down by up to 0.6 in the five where those were compared, while another choice of orbitals often changes a share by 10 to 60% of itself."}, "notes": ["Our DFT code projects the states on free atoms' orbitals, made orthogonal by Löwdin's method, and our own script averages over energy, so counts and shares are approximate.", "A shell's centre is the mean energy of the middle 80% of its filled states, over all its element's atoms, and its marks are the means around their 10% and 90% points. Its count includes its share of the bonds, so a formally empty shell has one too.", "What a shell has below the lowest energy that is counted, as in the 2s bands of N, O and F, is left out, so its count can be short.", "Energies are from the valence-band top, and states are counted down to −12 eV, or −17 for Te 5s. A shell may have gaps between its marks, so its centre is a mean and needn't be a level. Weight in a distant band can pull a mark far out, and the centre too.", "The U lowers the filled states of the shell that it acts on and raises the empty ones, so these figures depend on its size.", "The shares of the highest filled and the lowest empty state are means over any states that are degenerate with them. Those within 0.3 eV can differ, since a flatter band nearby can outweigh that state.", "The rest of the states lies in shells that aren't named, such as most elements' outer s, or in no orbital, as between the atoms. Most metals' empty p shells aren't projected on, so their neighbours' counts and shares take in part of that weight.", "The empty d shell of Sr is projected on for the shares, and not for the counts.", "The d shell of Sr is wide enough to take in part of the neighbours' states, so its weight in the filled states can be too high.", "These states are calculated without spin–orbit coupling, which would split Te 5p.", "The remaining notes are on the crystal's structure and ground state.", "In our tests on ten oxides and oxychlorides of divalent Cu, the gap in r²SCAN with a U missed measured ones by 0.4 eV on average, and was from 1.0 too narrow to 0.4 too wide.", "r²SCAN+U can choose the wrong magnetic order, or give one to a crystal that really has none."], "caution": "The crystal's structure or ground state is in some doubt; see the notes after the results.", "structure": {"cell": {"a": 6.334, "b": 9.511, "c": 7.351, "beta": 109.06}, "sites": [["Sr", "4e", 0, 0.3338, 0.25], ["Cu", "4e", 0, 0.6806, 0.25], ["Te", "4a", 0, 0, 0], ["O", "4e", 0, 0.069, 0.25], ["O", "8f", 0.0781, 0.1901, 0.5814], ["O", "8f", 0.1891, 0.4557, 0.9382]], "relaxed_in": "r²SCAN+U (U = 3 eV on Cu)", "starting_structure": "a calculated one from the Alexandria database"}, "values": {"filled_shells": {"Cu 3d": {"electrons_per_atom": 9.2, "centre_eV": -3.36, "lower_mark_eV": -5.2, "upper_mark_eV": -1.0}, "Te 5s": {"electrons_per_atom": 0.7, "centre_eV": -9.73, "lower_mark_eV": -10.7, "upper_mark_eV": -6.1}, "Te 5p": {"electrons_per_atom": 1.2, "centre_eV": -5.58, "lower_mark_eV": -7.8, "upper_mark_eV": -3.0}, "O 2p": {"electrons_per_atom": 5.1, "centre_eV": -2.42, "lower_mark_eV": -5.9, "upper_mark_eV": -0.5}}, "shares_within_0.3_eV_of_the_valence_band_top_percent": {"O 2p": 82, "Cu 3d": 15, "Sr 4d": 1, "the rest": 2}, "shares_within_0.3_eV_of_the_conduction_band_bottom_percent": {"Cu 3d": 67, "O 2p": 25, "Te 5s": 1, "Sr 4d": 1, "Te 5p": 1, "the rest": 5}, "shares_of_the_highest_filled_state_percent": {"O 2p": 86, "Cu 3d": 11, "Sr 4d": 1, "the rest": 2}, "shares_of_the_lowest_empty_state_percent": {"Cu 3d": 68, "O 2p": 22, "Te 5s": 2, "Sr 4d": 2, "the rest": 6}}, "ground_state": {"method": "r²SCAN+U", "program": "our DFT code", "energy_above_hull_meV_per_atom": 44, "magnetic_order": "antiferromagnetic"}, "notes_on_the_results": {"notes": ["The remaining notes are on the crystal's structure and ground state.", "The electrons with a U may settle in several states, and this is the lowest that a search found in this cell."]}, "run_times": {"this_property": ["Our DFT code, r²SCAN+U single point with density of states, 2 runs (32 atoms, 60 k-points, 480-point k-mesh for the density of states, spin-polarised): 6.5 to 7.5 min each on 16 vCPUs (AMD EPYC).", "Of these, the runs added for the analysis of the shells (methods run: r²SCAN+U) used 1.7 vCPU-hours.", "Of these, the runs added for the analysis of the band edges (methods run: r²SCAN+U) used 2.0 vCPU-hours.", "A calculation may also rest on runs that weren't added for it."]}}